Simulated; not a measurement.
{"formula": "Mn2AlB2", "space_group": "Cmmm", "property": "lattice thermal conductivity", "of": {"temperature_K": 300}, "method": {"name": "the phonons' Boltzmann equation with three-phonon, four-phonon and isotope scattering but none by electrons or spins, and wave-like tunnelling between branches, on forces from r²SCAN", "program": "The DFT code, phono3py 4.13 and FourPhonon 1.3, with our own scripts for the force constants", "known_error": "In our test on six metals, against the lattice's part in published calculations that have the electrons' scattering, three came within 15% and three were about 2 to 4 times too high, and four carbides and nitrides that we checked for their high values were 4 to 9 times too high."}, "notes": ["The crystal is taken as perfectly ordered, and any mixing of its elements on one kind of site, as in a solid solution, would usually lower the conductivity, and greatly if their masses differ widely.", "The conductivity is a mean over directions, for the perfect lattice as it is at 0 K, whether or not that survives to this temperature.", "The force constants were fitted to the forces in 82 randomly displaced supercells, without the long-range forces of Born charges, which need a gap.", "The forces are those of its antiferromagnetic order at 0 K. Heat that the spins carry is left out, and so is their scattering of phonons.", "In r²SCAN the crystal has no gap, or one of under 0.1 eV. Heat that electrons carry, which is most of a good metal's, is left out, and so is their scattering of phonons. In our test, InAs, InSb and black phosphorus, whose calculated gaps are under 0.1 eV, came within 13% of their measured conductivities. Cu, TiC and θ-TaN came within 15% of the lattice's part in published calculations that have that scattering, but W was 4 times as high. Al was about 2 to 3.5 times as high as published even without it.", "The strongest bonds set the cubic forces' share, which says little of a loosely held atom.", "The carriers' medians are weighted by the heat that each mode carries, and that of the free path needn't be the product of the other two. These medians follow whichever modes still carry the heat, so more scattering can raise them.", "Branches are counted from the lowest at each wavevector.", "The phonons' mesh has 2,550 wavevectors, and a listed mode's share of the heat is that of all its equivalent wavevectors together. The modes nearest Γ also stand for the longer waves that the mesh misses, so their shares, and those of the lowest frequencies, depend on the mesh.", "The grains' walls are taken to scatter every phonon.", "The heat capacity and the diffusivity too are the vibrations' alone.", "The supercells' electrons are smeared by 0.2 eV, which weakens any anomaly that comes from the Fermi surface.", "Wavevectors q are in the reciprocal axes of the conventional cell.", "The remaining notes are on the crystal's structure and ground state.", "r²SCAN can give a metal moments that are too large, or that the real one lacks, and can choose the wrong order."], "structure": {"cell": {"a": 2.965, "b": 11.079, "c": 2.921}, "sites": [["Mn", "4i", 0, 0.1442, 0], ["Al", "2c", 0.5, 0, 0.5], ["B", "4j", 0, 0.2924, 0.5]], "relaxed_in": "r²SCAN", "starting_structure": "a measured one from the Crystallography Open Database"}, "values": {"conductivity_W_per_m_K": 35, "conductivity_by_axis_W_per_m_K": {"a": 43, "b": 31, "c": 31}, "isotopically_pure_conductivity_W_per_m_K": 35, "conductivity_in_100_nm_grains_W_per_m_K": 21, "lattice_thermal_diffusivity_mm2_per_s": 11, "isochoric_heat_capacity_MJ_per_m3_K": 3.19, "heat_carriers": {"median_free_path_nm": 53, "median_speed_km_per_s": 4.2, "median_lifetime_ps": 13, "percent_of_heat_capacity_that_carries_half_the_heat": 2.8}, "frequency_below_which_heat_is_carried_cm-1": {"50%": 149, "90%": 234}, "percent_of_heat_by_frequency_cm-1": {"0 to 50": 9, "50 to 100": 18, "100 to 150": 23, "150 to 200": 25, "200 to 250": 18, "250 to 300": 5, "over 300": 2}, "percent_of_heat_by_branch": {"1": 23, "2": 27, "3": 34, "4": 5, "5": 4, "6": 2, "7 to 15": 4}, "modes_that_carry_the_most_heat": [{"branch": 3, "at": "q = (1/15, 0, 0)", "equivalent_wavevectors": 2, "frequency_cm-1": 60, "speed_km_per_s": 7.8, "lifetime_ps": 140, "percent_of_heat": 3.6}, {"branch": 3, "at": "q = (0, 1/5, 0)", "equivalent_wavevectors": 2, "frequency_cm-1": 45, "speed_km_per_s": 7.3, "lifetime_ps": 200, "percent_of_heat": 3.3}, {"branch": 1, "at": "q = (1/15, 1/5, 0)", "equivalent_wavevectors": 4, "frequency_cm-1": 46, "speed_km_per_s": 4.6, "lifetime_ps": 99, "percent_of_heat": 1.3}, {"branch": 3, "at": "q = (1/15, 1/5, 1/17)", "equivalent_wavevectors": 8, "frequency_cm-1": 94, "speed_km_per_s": 7.8, "lifetime_ps": 17, "percent_of_heat": 1.2}, {"branch": 3, "at": "q = (1/15, 1/5, 0)", "equivalent_wavevectors": 4, "frequency_cm-1": 79, "speed_km_per_s": 8.0, "lifetime_ps": 26, "percent_of_heat": 1.0}, {"branch": 3, "at": "q = (0, 2/5, 0)", "equivalent_wavevectors": 2, "frequency_cm-1": 88, "speed_km_per_s": 6.8, "lifetime_ps": 92, "percent_of_heat": 1.0}, {"branch": 3, "at": "q = (1/15, 2/5, 1/17)", "equivalent_wavevectors": 8, "frequency_cm-1": 122, "speed_km_per_s": 7.2, "lifetime_ps": 20, "percent_of_heat": 0.9}, {"branch": 3, "at": "q = (1/15, 0, 1/17)", "equivalent_wavevectors": 4, "frequency_cm-1": 80, "speed_km_per_s": 7.7, "lifetime_ps": 22, "percent_of_heat": 0.8}], "heat_capacity_weighted_anharmonic_linewidth_percent_of_frequency": 0.56, "cubic_forces_at_classical_thermal_displacements_percent_of_harmonic": 14, "four_phonon_percent_of_heat_carrying_phonons_scattering": 4, "tunnelling_percent_of_conductivity": 0}, "ground_state": {"method": "r²SCAN", "program": "dft", "energy_above_hull_meV_per_atom": 0, "magnetic_order": "antiferromagnetic"}, "notes_on_the_results": {"notes": ["The conductivity would be 5% higher without four-phonon scattering, and 1% lower in the relaxation-time approximation.", "Our own correction for the longest sound waves, which phono3py's mesh samples poorly, gives 7% of the conductivity.", "A separate calculation of its harmonic spectrum, by frozen waves, found no imaginary mode at its own wavevectors."]}, "run_times": {"this_property": ["Drawing of randomly displaced supercells: 1 s on 4 vCPUs (AMD EPYC).", "r²SCAN single point, 86 runs (spin-polarised): from 33 s (30 atoms, 60 k-points) to 5.5 min (40 atoms, 75 k-points) on 16 vCPUs, summing to 2.7 h.", "phono3py and FourPhonon, phonon Boltzmann transport with three-phonon scattering and randomly sampled four-phonon processes, after a fit of force constants to given forces (5 atoms, 2,550 three-phonon q-points): 5.8 min on 16 vCPUs (AMD EPYC).", "Together these used 45 vCPU-hours."]}}